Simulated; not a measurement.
{"formula": "CaLaMgTaO6", "space_group": "Pc", "property": "elastic stiffness", "method": {"name": "r²SCAN, from the stresses under strains of about 1% with the atoms relaxed, at 0 K", "program": "dft", "known_error": "In our tests of r²SCAN on semiconductors and insulators without moments, the bulk modulus was typically 6% from the measured one (167 crystals), and the shear modulus 4%, mostly too high (57)."}, "notes": ["The constants are the independent ones, in Voigt's notation, with x along a and y in the plane of a and b.", "The first three moduli are a polycrystal's, as Hill's means of Reuss's and Voigt's bounds, and they give the sound speeds and the Debye temperature. The hydrostatic bulk modulus is a single crystal's, in the limit of zero pressure. The minimum conductivity is Cahill's estimate of what vibrations alone would carry in the same solid fully disordered, at high temperature, and isn't the crystal's.", "An elastically stable crystal can still have unstable vibrations.", "The values leave out spin–orbit coupling.", "The remaining notes are on the crystal's structure and ground state.", "In a wide-gap oxide of Ti, V, Nb, Ta, Mo or W, the gap in r²SCAN is typically 0 to 15% below the measured edge of absorption, by our tests."], "structure": {"cell": {"a": 5.54, "b": 5.644, "c": 9.63, "beta": 125.04}, "sites": [["Ca", "2a", 0, 0.2026, 0], ["La", "2a", 0.4777, 0.2885, 0.4974], ["Mg", "2a", 0.2373, 0.2501, 0.7493], ["Ta", "2a", 0.7358, 0.2481, 0.2473], ["O", "2a", 0.0648, 0.0441, 0.2923], ["O", "2a", 0.4036, 0.4478, 0.2035], ["O", "2a", 0.4879, 0.0357, 0.7024], ["O", "2a", 0.5854, 0.2736, 0.0053], ["O", "2a", 0.8976, 0.2211, 0.4927], ["O", "2a", 0.9841, 0.465, 0.7983]], "relaxed_in": "r²SCAN", "starting_structure": "a calculated one from the Materials Project"}, "values": {"bulk_modulus_GPa": 154, "shear_modulus_GPa": 83.8, "young_modulus_GPa": 213, "poisson_ratio": 0.27, "elastically_stable": true, "elastic_constants_GPa": {"C11": 276, "C12": 101, "C13": 107, "C22": 244, "C23": 98.3, "C33": 253, "C44": 102, "C55": 90.8, "C66": 74.3, "C15": 3.2, "C25": -1.4, "C35": 0.1, "C46": 2.7}, "density_g_per_cm3": 6.47, "hydrostatic_bulk_modulus_GPa": 153, "bulk_modulus_bounds_GPa": [153, 154], "shear_modulus_bounds_GPa": [83.2, 84.5], "universal_anisotropy_index": 0.08, "bulk_over_shear_modulus": 1.83, "young_moduli_along_x_y_z_GPa": [213, 191, 194], "linear_compressibilities_along_x_y_z_per_TPa": [1.88, 2.43, 2.21], "longitudinal_sound_speed_km_per_s": 6.4, "transverse_sound_speed_km_per_s": 3.6, "mean_sound_speed_km_per_s": 4.01, "debye_temperature_K": 516, "minimum_lattice_thermal_conductivity_W_per_m_K": 1.4}, "ground_state": {"method": "r²SCAN", "program": "dft", "energy_above_hull_meV_per_atom": 0, "magnetic_order": "none"}, "run_times": {"this_property": ["r²SCAN relaxation in a fixed cell for the elastic constants, 9 runs (20 atoms, 72 k-points): from 47 s (4 steps) to 99 s (5 steps) on 4 vCPUs, summing to 10 min."]}}